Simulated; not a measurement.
{"formula": "C9H11ClN6O2", "space_group": "P2_1", "property": "relaxed structure and formation energy", "method": {"name": "r²SCAN+rVV10", "program": "dft", "known_error": "On molecular and organic crystals with hydrogen in our tests, none with a Hubbard U, it put 14 formation energies 0.1 eV per atom below their measured enthalpies, and made volumes 5% too small, on average. Its competing phases and elements may have used any of our builds. Put on one zero, their energies agreed within 0.13 meV per atom in nine of ten, but about one magnetic run in fifty ended in another state."}, "notes": ["The hull is built from a list of measured and predicted phases of these elements, in the same method. Most of those were relaxed by a learned potential and then loosely by DFT, which in a few left the potential's cell as it was.", "The formation energy leaves out zero-point energy, which matters with so much hydrogen.", "The cohesive energy is relative to free atoms, and not to free molecules.", "An organic compound can lie far above the hull and still keep, since its bonds change only over high barriers.", "The groups are judged by their atoms' distances, and leave out bonds to metals.", "A label such as C1 counts that element's sites, in the structure's order.", "The formation energy is relative to graphite, H₂ molecules, O₂ molecules, N₂ molecules and Cl₂ molecules.", "Our list of phases has no other structure of this formula, so none was compared.", "In a crystal of molecules, the gap in r²SCAN+rVV10 was typically 35 to 45% narrower than by G₀W₀ in our tests."], "caution": "Some of these results are doubtful; see the notes after them.", "structure": {"cell": {"a": 8.641, "b": 7.117, "c": 9.77, "beta": 111.86}, "sites": [["C", "2a", 0.0711, 0.0172, 0.144], ["C", "2a", 0.1008, 0.7299, 0.2979], ["C", "2a", 0.1748, 0.4271, 0.4226], ["C", "2a", 0.1961, 0.915, 0.0035], ["C", "2a", 0.2051, 0.771, 0.1017], ["C", "2a", 0.2411, 0.9019, 0.8717], ["C", "2a", 0.2746, 0.5, 0.575], ["C", "2a", 0.3391, 0.0331, 0.6952], ["C", "2a", 0.3606, 0.2231, 0.9192], ["H", "2a", -0.0046, 0.099, 0.1891], ["H", "2a", 0.0465, 0.4045, 0.4143], ["H", "2a", 0.2249, 0.2954, 0.4001], ["H", "2a", 0.2202, 1.0286, 0.6011], ["H", "2a", 0.2611, 0.4061, 0.6573], ["H", "2a", 0.2373, 0.6396, 0.595], ["H", "2a", 0.2614, 0.3283, 0.8854], ["H", "2a", 0.4119, 0.1524, 0.6842], ["H", "2a", 0.3935, 0.1945, 0.0361], ["H", "2a", 0.4085, 0.9051, 0.6954], ["H", "2a", 0.4696, 0.2798, 0.9032], ["O", "2a", 0.0238, 0.7806, 0.3728], ["O", "2a", 0.207, 0.7554, 0.7974], ["N", "2a", 0.1139, 0.0645, 0.0324], ["N", "2a", 0.1257, 0.8408, 0.1912], ["N", "2a", 0.1756, 0.557, 0.3073], ["N", "2a", 0.2582, 0.4911, 0.2198], ["N", "2a", 0.2705, 0.5961, 0.1199], ["N", "2a", 0.3117, 0.0504, 0.8332], ["Cl", "2a", 0.4945, 0.513, 0.6075]], "relaxed_in": "r²SCAN+rVV10", "before_relaxation": {"source": "a measured one from the Crystallography Open Database", "space_group": "P2_1", "cell": {"a": 9.078, "b": 7.518, "c": 9.78, "beta": 112.71}, "sites": [["C", "2a", 0.0631, 0, 0.1463], ["C", "2a", 0.1003, 0.7274, 0.3061], ["C", "2a", 0.1781, 0.4409, 0.4322], ["C", "2a", 0.1825, 0.904, 0.0086], ["C", "2a", 0.196, 0.7726, 0.1083], ["C", "2a", 0.228, 0.8938, 0.878], ["C", "2a", 0.2827, 0.5006, 0.5841], ["C", "2a", 0.3388, 0.0198, 0.7141], ["C", "2a", 0.3744, 0.179, 0.9488], ["H", "2a", 0.003, 0.0637, 0.182], ["H", "2a", 0.069, 0.4407, 0.44], ["H", "2a", 0.206, 0.3377, 0.396], ["H", "2a", 0.245, 0.9787, 0.645], ["H", "2a", 0.256, 0.4217, 0.652], ["H", "2a", 0.265, 0.6297, 0.617], ["H", "2a", 0.304, 0.2707, 0.874], ["H", "2a", 0.365, 0.1137, 0.678], ["H", "2a", 0.373, 0.1737, 0.024], ["H", "2a", 0.415, 0.9327, 0.714], ["H", "2a", 0.472, 0.2667, 0.935], ["O", "2a", 0.0275, 0.7738, 0.3784], ["O", "2a", 0.1869, 0.7626, 0.7976], ["N", "2a", 0.0998, 0.0448, 0.0338], ["N", "2a", 0.1197, 0.8333, 0.1959], ["N", "2a", 0.1766, 0.5674, 0.3172], ["N", "2a", 0.2571, 0.5078, 0.2304], ["N", "2a", 0.2654, 0.6058, 0.1299], ["N", "2a", 0.3065, 0.0291, 0.8491], ["Cl", "2a", 0.4867, 0.5067, 0.6081]]}}, "values": {"formation_energy_eV_per_atom": -0.144, "energy_above_hull_meV_per_atom": 302, "cohesive_energy_eV_per_atom": 4.66, "band_gap_eV": 2.66, "gap_is_direct": false, "least_direct_gap_eV": 2.68, "density_g_per_cm3": 1.61, "volume_Å3_per_atom": 9.61, "magnetic_order": "none", "covalent_groups_of_non_metals_per_formula_unit": {"C9H11ClN6O2": 1}, "dimensions_of_bonding": 0, "is_polar": true, "nearest_neighbours_Å": {"C–H": 1.08, "C–O": 1.21, "N–N": 1.26, "C–N": 1.32, "C–Cl": 1.81}, "neighbours": {"C1": "1 H at 1.08 Å and 2 N at 1.32 and 1.36 Å (N–C–N 110°)", "C2": "1 O at 1.21 Å and 2 N at 1.38 and 1.39 Å", "C3": "2 H at 1.09 Å (109° apart), 1 N at 1.46 Å and 1 C at 1.51 Å (N–C–C 112°)", "C4": "1 N at 1.37 Å and 2 C at 1.39 and 1.48 Å", "C5": "2 N at 1.35 and 1.39 Å and 1 C at 1.39 Å", "C6": "1 O at 1.24 Å, 1 N at 1.34 Å and 1 C at 1.48 Å", "C7": "2 H at 1.08 Å (108° apart), 1 C at 1.51 Å and 1 Cl at 1.81 Å (C–C–Cl 112°)", "C8 and C9": "3 H at 1.09 Å and 1 N at 1.46 Å", "H1, H2, H3, H4, H5, H6, H7, H8, H9, H10 and H11": "1 C at 1.08 to 1.09 Å", "O1 and O2": "1 C at 1.21 to 1.24 Å", "N1": "2 C at 1.32 and 1.37 Å (107° apart)", "N2": "3 C (1 at 1.36 and 2 at 1.39 Å)", "N3": "2 C at 1.38 and 1.46 Å and 1 N at 1.38 Å", "N4": "2 N at 1.26 and 1.38 Å (119° apart)", "N5": "1 N at 1.26 Å and 1 C at 1.35 Å (N–N–C 120°)", "N6": "3 C (1 at 1.34 and 2 at 1.46 Å)", "Cl": "1 C at 1.81 Å"}, "lowest_mixture_of_other_formulas": [{"formula": "NH4CH2O2N", "space_group": "Ibam", "share_of_atoms": 0.379, "formation_energy_eV_per_atom": -0.731, "structure_is_from": "the Materials Project"}, {"formula": "C", "share_of_atoms": 0.259}, {"formula": "NH4Cl", "space_group": "P-43m", "share_of_atoms": 0.207, "formation_energy_eV_per_atom": -0.706, "structure_is_from": "the Materials Project"}, {"formula": "C3H6N6", "space_group": "P2_1/c", "share_of_atoms": 0.086, "formation_energy_eV_per_atom": -0.23}, {"formula": "N2", "space_group": "P4_2/mnm", "share_of_atoms": 0.069, "formation_energy_eV_per_atom": -0.047, "structure_is_from": "the Materials Project"}], "energy_above_that_mixture_meV_per_atom": 302}, "measured": ["The calculation began from the structure of COD 2010113 (Lowe and Schwalbe, Acta Crystallographica C, 1994, doi:10.1107/S0108270194002507)."], "notes_on_the_results": {"notes": ["DFT reaches this structure both by itself and after a learned potential has taken the relaxation's first steps. No distortion of lower symmetry was looked for, except any that an order of spins or orbitals brings, so the crystal may be unstable against one.", "The crystal's relaxation moved far from the starting structure.", "Its volume ends 9% smaller than in the measured structure from which it began. The calculation leaves out thermal and zero-point expansion.", "The strongest bonds, judged by their lengths, form separate C₉H₁₁O₂N₆Cl groups, and the shortest contact between those is H–O at 2.12 Å. Between atoms other than H it is C–N at 2.96 Å.", "No moments survive from a start with parallel spins.", "The band gap is indirect, from the zone-boundary point k = (0.5, 0, 0) to the zone-boundary point k = (0, 0, 0.5). The least direct gap lies at the zone-boundary point k = (0, 0, 0.5). Here k is in the reciprocal axes of the conventional cell."]}, "run_times": {"relaxation_and_ground_state": ["The learned potential PET-MAD, first guess at the structure, which DFT may not use (58 atoms): 28 s on 4 vCPUs (Intel Xeon).", "r²SCAN+rVV10 single point, 2 runs (58 atoms, 3×3×3 k-mesh, spin-polarised): 24 s each on 16 vCPUs (AMD EPYC).", "r²SCAN+rVV10 relaxation, 4 runs (58 atoms): from 13 s (24 k-points, 2 steps) to 39 s (18 k-points, 13 steps) on 16 vCPUs (AMD EPYC), summing to 1.9 min.", "r²SCAN+rVV10 single point with band energies, 2 runs (58 atoms, 24 k-points): 24 s (bands at 42 k-points) and 36 s (bands at 67 k-points) on 16 vCPUs (AMD EPYC).", "Together these used 61 vCPU-minutes."]}}